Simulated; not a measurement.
{"title": "SbH₃(g) → SbH₂* + H*, at the two atoms of one dimer (bare Ge and bare Sn) on Ge(001)-2×1", "sort": "dissociative adsorption", "process": "epitaxy on Ge from the vapour, or its doping, pretreatment or contamination", "equation": "SbH₃(g) → SbH₂* + H*", "surface": "Ge(001)-2×1: rows of dimers, eight to a cell. It is clean. The site is the two atoms of one dimer (Ge and Sn), which are bare. In the equation, * marks a group on the surface.", "molecules": ["stibine"], "series": [{"series": "dissociative adsorption, as the site's atoms change (reaction: SbH₃(g) → SbH₂* + H*; crystal: Ge; face: (001)-2×1; cover of the other sites: none; site: the two atoms of one dimer)", "what_changes": "the site's atoms", "here": "at the two atoms of one dimer (bare Ge and bare Sn)"}, {"series": "dissociative adsorption, as the reaction changes (crystal: Ge; face: (001)-2×1; cover of the other sites: none; at the two atoms of one dimer (bare Ge and bare Sn))", "what_changes": "the reaction", "here": "SbH₃(g) → SbH₂* + H*"}, {"series": "dissociative adsorption, as the cover of the other sites changes (reaction: SbH₃(g) → SbH₂* + H*; crystal: Ge; face: (001)-2×1; at the two atoms of one dimer (bare Ge and bare Sn))", "what_changes": "the cover of the other sites", "here": "none"}, {"series": "dissociative adsorption, as the site changes (reaction: SbH₃(g) → SbH₂* + H*; crystal: Ge; face: (001)-2×1; cover of the other sites: none; site's atoms: Ge and Sn)", "what_changes": "the site", "here": "at the two atoms of one dimer (bare Ge and bare Sn)"}], "method": {"slab": "The slab has 7 atomic layers, and was built at the bulk's r²SCAN+rVV10 lattice constants. Its lowest two layers are held, as is the underside's ending of H. The top's reconstruction and cover were chosen, and weren't tested against others. For this record DFT relaxed all but the 64 held atoms of the slab's 144 (SnGe₁₁₁H₃₂), in a periodic cell of 16.00 by 16.00 Å at 90° (2.56 nm²) that is 25 Å high.", "dft": "Plane-wave PAW DFT in our DFT code, with a cutoff of 510 eV (around which the plane waves fade out), the single k-point (0.25, 0.25), Gaussian smearing of 0.02 eV and a dipole correction. Each gas is one molecule in a box, at the same cutoff. Structures were converged on r²SCAN+rVV10's own forces, to 0.03 eV/Å unless a doubt says otherwise, by our optimiser, in which a learned potential only chooses the next point. Each energy is then a single point with a search for lower electronic states, magnetic ones included. The values in HSE06-D3(BJ), rev-vdW-DF2 and RPBE are such single points on r²SCAN+rVV10's structures, and not those methods' own minima or saddles. RPBE has no dispersion term, so can put a state that dispersion binds, as it does a large adsorbed molecule, far too high.", "search": "Paths were searched with the potential PET-MAD (PET-MAD-S 1.6, learned from r²SCAN without spin), with D3(BJ) added. From 2 choices of reacting atoms it relaxed 217 poses with the bonds half made, tried to climb from 33 of them to saddles, and drove the bonds from 20 other starts, and found 31 paths, repeats included. The choices were of these sorts: SbH₂ goes to the Ge atom and H to the Sn atom; SbH₂ goes to the Sn atom and H to the Ge atom. Some of those tries were on this slab with its other bare atoms of group IV capped by H, since the potential can let them catch the fragments. A saddle from there was only a first guess on the bare slab. 4 of the lowest paths were then tried in DFT. The record gives one that runs downhill from the gas if there is one, and otherwise the lowest, preferring those without side reactions. Each saddle has a negative curvature in DFT, and was followed down on both sides. A lower path, or another reaction altogether, may exist. Any barrier between the gas and the path's start wasn't searched for in DFT.", "zero_point_terms": "They are harmonic, from the vibrations of 10 atoms at and around the reacting bonds, with all the others held. Each is for r²SCAN+rVV10's own states, and needn't suit a method whose value is between others.", "warnings": "The optimiser's points go through the program's interface for dynamics, which can warn of a trajectory's energy whenever the search jumps to an unrelated structure. A real change of electronic state at a given structure shows against its single point, and is then listed as a doubt."}, "known_errors": ["This sort of step missed our check against measurements. Against 3 measured activation energies of hydrides' and HCl's sticking on Si(001) and Ge(001), with zero-point terms added and the lowest of our mechanisms for each, r²SCAN+rVV10 was off by 0.33 eV on average (98% of their mean size), and too low in each. On the same structures the error was 0.26 eV (77%) in HSE06-D3(BJ), 0.21 eV (62%) in rev-vdW-DF2, 0.19 eV (57%) in RPBE. An apparent activation energy of sticking is only a rough measure of the saddle's energy from the gas.", "In 94 random steps of this kind, a second search with two to four times the tries found a path more than 0.1 eV lower, or one with no barrier, in 6, where barriers averaged 1.0 eV. Six slower ones hadn't ended, and neither search can find a mechanism that wasn't among its routes.", "On our structures, mostly of non-metals, VASP's single points repeated 133 of r²SCAN+rVV10's barriers to 0.008 eV on average (1% of their mean size), and 159 reaction energies to 0.012 eV (1%). A finer k-mesh moved such values by under 0.01 eV on average (under 1%), and by 0.17 eV at most.", "Energies are electronic ones, extrapolated to no smearing, with no zero-point, thermal or entropy terms and no spin–orbit coupling. They hold for this slab and coverage, and the slab's size wasn't varied for this case."], "doubts": ["Some of these results are doubtful; see the notes after them."], "reacting_bonds": {"site_and_mechanism": "SbH₂ goes to the Ge atom and H to the Sn atom", "bonds_to_form": ["Sb145–Ge11", "H146–Sn12"], "bonds_to_break": ["Sb145–H146"]}, "outcome": "One saddle was found on the path.", "values": [{"quantity": "barrier"}, {"quantity": "saddle's energy from the gas"}, {"quantity": "reverse barrier"}, {"quantity": "adsorption energy", "definition": "The energy of the path's start less that of the reactants apart. It's negative where the gas binds. In that state Ge11–Sb145 formed already, though none of the step's bonds has parted. Only places near the reacting sites were searched.", "eV": {"r²SCAN+rVV10": -0.88, "HSE06-D3(BJ)": -1.06, "rev-vdW-DF2": -0.65, "RPBE": -0.2}, "agreement": "The slab's 3 methods with dispersion agree on the sign, and span 0.41 eV, or 47% of r²SCAN+rVV10's value. RPBE, without dispersion, has the same sign as r²SCAN+rVV10.", "zero_point_term_to_add_eV": {"r²SCAN+rVV10": 0.05}}, {"quantity": "reaction energy", "definition": "The energy of the path's end less that of the reactants apart. It's negative where the step releases energy. The product is the minimum in which this path ends, and may not be the lowest.", "eV": {"r²SCAN+rVV10": -1.61, "HSE06-D3(BJ)": -1.75, "rev-vdW-DF2": -1.24, "RPBE": -0.79}, "agreement": "The slab's 3 methods with dispersion agree on the sign, and span 0.51 eV, or 32% of r²SCAN+rVV10's value. RPBE, without dispersion, has the same sign as r²SCAN+rVV10.", "zero_point_term_to_add_eV": {"r²SCAN+rVV10": 0.03}}, {"quantity": "reaction energy to the lowest product found", "definition": "The same equation's energy, to the lowest product of a separate search over sites and conformers, which a learned potential proposed and DFT relaxed. No path to that product was calculated. This case's series take this value. Its route or site, before it relaxed: SbH₂ goes to the Sn atom and H to the Ge atom. In it Ge11 is bonded to H146, Ge23, Ge27 and Sn12; Sn12 is bonded to Ge28, Ge24, Ge11 and Sb145; Sb145 is bonded to H148, H147 and Sn12; H146 is bonded to Ge11.", "eV": {"r²SCAN+rVV10": -1.77, "HSE06-D3(BJ)": -1.86, "rev-vdW-DF2": -1.39, "RPBE": -1.02}, "agreement": "The slab's 3 methods with dispersion agree on the sign, and span 0.47 eV, or 27% of r²SCAN+rVV10's value. RPBE, without dispersion, has the same sign as r²SCAN+rVV10."}], "states": {"about": "All of these are r²SCAN+rVV10's, unless a key names another method. An atom's number is its place in the cell, and a bonded neighbour is any atom within about 1.3 times the sum of the covalent radii, which at a saddle can be a mere contact. Energies count from the surface before the step, with any arriving gas far away. An imaginary wavenumber is from DFT's curvature along a direction that the optimiser's model gave, so its size is a lower limit. Stiff vibrations are the harmonic ones above 1300 cm⁻¹, of the atoms around the reacting bonds alone. Bader's charges are left out where their basins were doubtful, and on a slab with covalent bonds between like atoms, where their signs can mislead. Löwdin's are on another scale, and are too positive by the electrons that their orbitals miss, as their mean shows. A slab's gap and edges are those of the whole thin slab at its k-points, surface states and underside included, so they aren't the material's own. Those points omit Γ, so they can overstate even the slab's gap, and serve only to compare states. Where a molecule has no bound empty level, its LUMO is a state of its box. The dipole is the whole cell's, and is positive where its positive end is on top.", "in_order": [{"state": "the surface before the step", "is": "a minimum", "bonded_neighbours_Å": {"Ge11": "Ge27 2.43, Ge23 2.43, Sn12 2.74", "Sn12": "Ge24 2.72, Ge28 2.72, Ge11 2.74"}, "loewdin_charges_e": {"Ge11": 0.14, "Sn12": 0.09, "mean of all atoms": 0.03}, "gap_eV": {"r²SCAN+rVV10": 0.74, "HSE06-D3(BJ)": 1.09}, "band_edges_from_the_vacuum_eV": {"r²SCAN+rVV10": {"highest_filled": -5.12, "lowest_empty": -4.38}, "HSE06-D3(BJ)": {"highest_filled": -5.21, "lowest_empty": -4.12}}, "dipole_e_Å": -0.07}, {"state": "the arriving gas", "is": "a molecule of SbH₃", "lengths_Å": {"Sb145–H146": 1.71}, "stiff_vibrations_per_cm": [1952, 1958, 1958], "bonded_neighbours_Å": {"Sb145": "H148 1.71, H147 1.71, H146 1.71", "H146": "Sb145 1.71"}, "loewdin_charges_e": {"Sb145": 0.31, "H146": -0.06, "mean of all atoms": 0.04}, "homo_lumo_gap_eV": {"r²SCAN+rVV10": 6.06, "HSE06-D3(BJ)": 6.45}}, {"state": "the path's start", "is": "a minimum", "energy_eV": -0.88, "lengths_Å": {"Sb145–Ge11": 2.71, "H146–Sn12": 4.46, "Sb145–H146": 1.7}, "stiff_vibrations_per_cm": [1982, 2009, 2022], "bonded_neighbours_Å": {"Ge11": "Ge23 2.47, Ge27 2.47, Sb145 2.71, Sn12 2.79", "Sn12": "Ge28 2.73, Ge24 2.73, Ge11 2.79", "Sb145": "H148 1.69, H147 1.69, H146 1.70, Ge11 2.71", "H146": "Sb145 1.70"}, "loewdin_charges_e": {"Ge11": -0.07, "Sn12": 0.07, "Sb145": 0.69, "H146": -0.03, "mean of all atoms": 0.03}, "gap_eV": {"r²SCAN+rVV10": 0.74, "HSE06-D3(BJ)": 1.09}, "dipole_e_Å": 0.34}, {"state": "the saddle", "is": "a saddle", "energy_eV": -0.12, "lengths_Å": {"Sb145–Ge11": 2.65, "H146–Sn12": 2.18, "Sb145–H146": 1.9}, "angles_deg": {"H146–Sb145–Ge11": 83, "Sb145–H146–Sn12": 118}, "imaginary_wavenumber_per_cm": 705, "stiff_vibrations_per_cm": [1843, 1994], "bonded_neighbours_Å": {"Ge11": "Ge23 2.45, Ge27 2.45, Sb145 2.65, Sn12 2.73", "Sn12": "H146 2.18, Ge24 2.68, Ge28 2.69, Ge11 2.73, Sb145 3.50", "Sb145": "H147 1.70, H148 1.72, H146 1.90, Ge11 2.65, Sn12 3.50", "H146": "Sb145 1.90, Sn12 2.18"}, "loewdin_charges_e": {"Ge11": -0.1, "Sn12": 0.11, "Sb145": 0.51, "H146": -0.02, "mean of all atoms": 0.03}, "gap_eV": {"r²SCAN+rVV10": 0.72, "HSE06-D3(BJ)": 1.06}, "dipole_e_Å": 0.22}, {"state": "the path's end", "is": "a minimum", "energy_eV": -1.61, "lengths_Å": {"Sb145–Ge11": 2.64, "H146–Sn12": 1.72, "Sb145–H146": 4.44}, "stiff_vibrations_per_cm": [1845, 1849, 1911], "bonded_neighbours_Å": {"Ge11": "Ge23 2.46, Ge27 2.46, Sb145 2.64, Sn12 2.67", "Sn12": "H146 1.72, Ge28 2.63, Ge24 2.63, Ge11 2.67", "Sb145": "H147 1.72, H148 1.72, Ge11 2.64", "H146": "Sn12 1.72"}, "loewdin_charges_e": {"Ge11": -0.08, "Sn12": 0.35, "Sb145": 0.27, "H146": -0.08, "mean of all atoms": 0.03}, "gap_eV": {"r²SCAN+rVV10": 0.75, "HSE06-D3(BJ)": 1.1}, "dipole_e_Å": -0.04}]}, "structures": {"about": "Positions in Å of the reacting groups and the atoms that hold them, with the vacuum along +z. The slab is periodic in its plane, so two bonded atoms may be printed a cell apart. The minima and saddles are r²SCAN+rVV10's.", "the path's start": "Ge11 8.77 8.00 15.13; Sn12 11.41 8.00 16.02; Ge23 8.10 5.87 14.08; Ge24 11.91 6.09 14.13; Ge27 8.09 10.13 14.09; Ge28 11.91 9.91 14.13; Sb145 7.27 7.93 17.39; H146 8.02 7.78 18.91; H147 6.27 9.25 17.75; H148 6.14 6.69 17.55", "the saddle": "Ge11 8.65 7.99 15.14; Sn12 11.30 7.98 15.79; Ge23 8.08 5.86 14.09; Ge24 11.91 6.01 14.09; Ge27 8.07 10.15 14.13; Ge28 11.93 9.99 14.12; Sb145 8.42 7.73 17.77; H146 10.31 7.54 17.69; H147 8.38 9.30 18.40; H148 7.09 7.08 18.64", "the path's end": "Ge11 8.49 8.00 15.35; Sn12 11.16 8.00 15.53; Ge23 8.10 5.91 14.11; Ge24 11.92 5.95 14.06; Ge27 8.09 10.10 14.12; Ge28 11.92 10.04 14.07; Sb145 7.45 7.84 17.77; H146 11.84 8.00 17.11; H147 7.33 9.55 17.87; H148 5.87 7.75 17.08"}, "notes_on_the_results": {"doubts": ["One of the potential's lowest adsorbed complexes reacted as DFT relaxed it, by this step or another, so there may be a way with no barrier, or a deeper well before the saddle."]}, "run_times": ["relaxations with the learned potential PET-MAD and D3(BJ) (144 atoms): 32 s on 8 vCPUs (AMD EPYC).", "r²SCAN+rVV10 relaxation in our DFT code, with the learned potential PET-MAD choosing the steps, 9 runs (144 to 148 atoms): 85 to 1,352 s each on 16 vCPUs (AMD EPYC, Intel Xeon).", "r²SCAN+rVV10 single point in our DFT code, with a search for lower electronic states, 12 runs (144 to 148 atoms): 162 to 912 s each on 16 vCPUs (AMD EPYC, AMD EPYC 9755, Intel Xeon).", "search for the step's paths with the learned potential PET-MAD and D3(BJ), 2 runs (148 to 162 atoms): 1,494 to 3,034 s each on 16 vCPUs (Intel Xeon).", "r²SCAN+rVV10 relaxation of a molecule in our DFT code, with the learned potential PET-MAD choosing the steps (4 atoms): 17 s on 8 vCPUs (AMD EPYC).", "r²SCAN+rVV10 single point of a molecule in our DFT code, with a search for lower electronic states (4 atoms): 16 s on 8 vCPUs (AMD EPYC).", "r²SCAN+rVV10 search for saddles and their ends in our DFT code, with the learned potential PET-MAD choosing the steps (148 atoms): 3,565 s on 16 vCPUs (AMD EPYC).", "search for the lowest product with the learned potential PET-MAD and D3(BJ) (148 atoms): 357 s on 16 vCPUs (AMD EPYC).", "rev-vdW-DF2 single point in our DFT code, with a search for lower electronic states, 2 runs (144 to 148 atoms): 181 to 290 s each on 16 vCPUs (AMD EPYC 9755, Intel Xeon).", "RPBE single point in our DFT code, with a search for lower electronic states, 2 runs (144 to 148 atoms): 243 to 295 s each on 16 vCPUs (AMD EPYC, AMD EPYC 9755).", "HSE06-D3(BJ) single point in our DFT code, with a search for lower electronic states (148 atoms): 39 s on one H100.", "rev-vdW-DF2 single point of a molecule in our DFT code, with a search for lower electronic states (4 atoms): 13 s on 8 vCPUs (AMD EPYC).", "RPBE single point of a molecule in our DFT code, with a search for lower electronic states (4 atoms): 8 s on 8 vCPUs (AMD EPYC).", "HSE06-D3(BJ) single point of a molecule in our DFT code, with a search for lower electronic states (4 atoms): 15 s on 8 vCPUs (AMD EPYC).", "HSE06-D3(BJ) single point in our DFT code, with a search for lower electronic states (144 atoms): 32 s on one H200.", "rev-vdW-DF2 single points on 3 structures in our DFT code, with a search for lower electronic states (148 atoms): 541 s on 16 vCPUs (Intel Xeon).", "RPBE single points on 3 structures in our DFT code, with a search for lower electronic states (148 atoms): 530 s on 16 vCPUs (AMD EPYC).", "HSE06-D3(BJ) single points on 3 structures in our DFT code, with a search for lower electronic states (148 atoms): 135 s on one H100.", "r²SCAN+rVV10 force constants by finite differences in our DFT code, 4 runs (144 to 148 atoms): 1,208 to 2,208 s each on 16 vCPUs (AMD EPYC, Intel Xeon).", "r²SCAN+rVV10 force constants by finite differences in our DFT code (4 atoms): 52 s on 8 vCPUs (AMD EPYC)."]}